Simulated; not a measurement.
{"formula": "Cr2NbV3(PO4)6", "space_group": "P1", "property": "refractive index and optical absorption", "method": {"name": "r²SCAN+U by independent particles, moved to HSE06's gap, without excitons, local fields, phonons or spin–orbit coupling", "program": "dft", "known_error": "We have no test on magnets, and in our tests on 54 other crystals with direct gaps over 1.2 eV, it missed the refractive index measured below the gap by 3% on average."}, "notes": ["HSE06 can hold up moments and open a false gap in a compound that is really a metal, as many with one d electron or a mixed valence are.", "The onsets share the error of HSE06's gap. In our tests on 44 magnetic insulators of 3d metals, HSE06 missed the measured gap, mostly an edge of absorption, by 0.7 eV on average, and was usually too wide.", "The remaining notes are on the crystal's structure and ground state.", "In our tests on oxides, the gap in r²SCAN with a U missed measured ones by 0.5 eV on average, and was about as often too wide as too narrow.", "r²SCAN+U can choose the wrong magnetic order, or give one to a crystal that really has none.", "With a U, an order of the d orbitals can distort a crystal far more than it really does."], "caution": "Some of these results are doubtful; see the notes after them.", "structure": {"cell": {"a": 8.475, "b": 8.477, "c": 8.625, "alpha": 91.89, "beta": 117.88, "gamma": 119.31}, "sites": [["Cr", "1a", 0, 0, 0], ["Cr", "1a", 0.0117, 0.5063, 0.5114], ["Nb", "1a", 0.3009, 0.8607, 0.1553], ["V", "1a", 0.2927, 0.3594, 0.6501], ["V", "1a", 0.7274, 0.1488, 0.871], ["V", "1a", 0.7336, 0.6496, 0.3702], ["P", "1a", 0.2219, 0.964, 0.7596], ["P", "1a", 0.2283, 0.4483, 0.9746], ["P", "1a", 0.5038, 0.7491, 0.5513], ["P", "1a", 0.5309, 0.2648, 0.4825], ["P", "1a", 0.7964, 0.5485, 0.0442], ["P", "1a", 0.8139, 0.0488, 0.2625], ["O", "1a", 0.0413, 0.2532, 0.9497], ["O", "1a", 0.0522, 0.7669, 0.6012], ["O", "1a", 0.1822, 0.9443, 0.9233], ["O", "1a", 0.1927, 0.1178, 0.6994], ["O", "1a", 0.2002, 0.4452, 0.786], ["O", "1a", 0.205, 0.6138, 0.0215], ["O", "1a", 0.3159, 0.5901, 0.5594], ["O", "1a", 0.3664, 0.0971, 0.2892], ["O", "1a", 0.392, 0.3174, 0.501], ["O", "1a", 0.3924, 0.8116, 0.3872], ["O", "1a", 0.4397, 0.4929, 0.1327], ["O", "1a", 0.4456, 0.01, 0.8357], ["O", "1a", 0.5797, 0.9933, 0.189], ["O", "1a", 0.5905, 0.5138, 0.885], ["O", "1a", 0.6251, 0.688, 0.5131], ["O", "1a", 0.6388, 0.2021, 0.6346], ["O", "1a", 0.6697, 0.9145, 0.7368], ["O", "1a", 0.7068, 0.4227, 0.459], ["O", "1a", 0.8294, 0.571, 0.2362], ["O", "1a", 0.8347, 0.8951, 0.3305], ["O", "1a", 0.8394, 0.3999, 0.0146], ["O", "1a", 0.8449, 0.0601, 0.1002], ["O", "1a", 0.9701, 0.2442, 0.4197], ["O", "1a", 0.9872, 0.7545, 0.0717]], "relaxed_in": "r²SCAN+U (U = 1 eV on Cr and 1 eV on V)", "starting_structure": "a calculated one from the Materials Project"}, "values": {"refractive_index_at_long_wavelengths": 1.81, "electronic_permittivity": 3.27, "refractive_index_at_589_nm": 1.88, "refractive_index_at_589_nm_by_polarisation": {"at 65° from b": 1.84, "at 11° from c": 1.87, "at 28° from b": 1.94}, "birefringence_at_long_wavelengths": 0.08, "birefringence_at_589_nm": 0.101, "abbe_number": null, "onset_of_direct_absorption_at_1_per_μm_eV": 2.21, "onset_above_band_gap_eV": 0.0, "onset_of_direct_absorption_at_10_per_μm_eV": 3.08, "direct_absorption_at_589_nm_per_μm": 0, "efficiency_of_an_ideal_solar_cell_0.5_μm_thick_by_direct_absorption_percent": 11.3}, "ground_state": {"method": "r²SCAN+U", "program": "dft", "energy_above_hull_meV_per_atom": 43, "magnetic_order": "ferrimagnetic", "kind_of_order_is_decided_in_this_method": false}, "notes_on_the_results": {"notes": ["Every transition is moved up by 1.23 eV, which makes the least direct gap 2.21 eV, as in HSE06. That is also its band gap.", "The transition across r²SCAN+U's least direct gap, at Γ, is forbidden or nearly so: its Kane energy 2|p|²/m is under 0.01 eV. No transition at that point up to 3.0 eV higher has a mean Kane energy of 1 eV.", "Some polarisation reaches 1 per μm at 2.21 eV, but from 2.31 to 2.52 eV none does, and only at 2.79 eV do they all. The first polarisation lies at 24° from c and the last at 31° from c, 14° apart. In between, the strongest absorption falls back to 0.00 per μm, at 2.36 eV.", "Up to 9 eV, the mean ε₂, smoothed by 0.1 eV, has peaks of 0.89 at 3.1 eV, 2.0 at 5.5 eV, 1.8 at 7.6 eV and 2.0 at 8.3 eV.", "The mean index rises by 0.0732 from 656 to 486 nm, for an Abbe number of 12.1, which doesn't count, since the crystal absorbs at or near those wavelengths.", "Sunlight (AM1.5G) offers 10.5 mA/cm² above the band gap of 2.21 eV, of which a film 500 nm thick on a mirror, with no reflection at its front, absorbs 6.5. With only the radiative loss of a perfect absorber with that gap, a film's efficiency would be 11.3%. That is as uncertain as the absorption near the edge.", "The shift exceeds the gap that it corrects, so the strength of the absorption near the edge is uncertain. Where that absorption is strong, the index is uncertain too, even at long wavelengths. In a magnet one shift for all transitions is crude, and those within an ion's own shell, which colour many such crystals, are missing.", "A weaker band lies below the main absorption, and the onset at 1 per μm may be either's.", "The remaining notes are on the crystal's structure and ground state.", "The crystal's relaxation began in space group R3 with 36 atoms in the primitive cell, and didn't keep that symmetry.", "The magnetic order is undecided, since the lowest states are too close to rank with confidence."]}, "run_times": {"this_property": ["HSE06 single point with band energies (36 atoms, 3×3×3 k-mesh, bands at 11 k-points, spin-polarised): 2.6 min on 32 vCPUs (AMD EPYC).", "r²SCAN+U single point with independent-particle optics (36 atoms, 120 k-points, 60-point k-mesh for the optics, 258 bands, k·p interpolation between the k-points, spin-polarised): 4.4 min on 16 vCPUs (AMD EPYC).", "r²SCAN+U single point with independent-particle optics (36 atoms, 120 k-points, 1 k-point for the optics, 75 empty bands, spin-polarised): 5.2 min on 16 vCPUs (AMD EPYC).", "Together these used 3.9 vCPU-hours."]}}